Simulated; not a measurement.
{"formula": "V2Ni3Pd4", "space_group": "C2/m", "property": "magnetic ground state among collinear orders", "method": {"name": "r²SCAN", "program": "dft", "known_error": "On metals of V to Ni other than oxides and halides in our tests, it told rightly whether a magnet has a net moment or is an antiferromagnet in 82 of 96, made strong magnets' net moments 14% too large on average, and gave moments to 13 of 22 that have no magnetic order. Its competing phases and elements may have used any of our builds. Put on one zero, their energies agreed within 0.13 meV per atom in nine of ten, but about one magnetic run in fifty ended in another state."}, "notes": ["The moments are spins alone, and a site's is that within a sphere whose radius is about 0.4 of its atom's shortest bond.", "A label such as Ni1 counts that element's sites, in the structure's order.", "Plain r²SCAN's moments in the antiferromagnetic metals that we tested were about right where the measured ones are large, but 1 to 2 μB too high where those are about 2 μB or less. Plain r²SCAN also gives moments, small or large, to many metals that have no magnetic order."], "caution": "Some of these results are doubtful; see the notes after them.", "values": {"magnetic_order": "antiferromagnetic", "kind_of_order_is_decided_in_this_method": true, "net_moment_μB_per_formula_unit": 0.0, "site_moments_μB": {"V": [0.92, -0.92], "Ni1": [0.36, -0.36], "Ni2": [0.18, -0.18]}, "list_of_orders": [{"order": "the ground state's order (spins opposed in all of the Ni2–V pairs at 2.50 Å, half at 2.55 Å, half of the Ni1–V pairs at 2.70 Å, all of the V–V pairs at 3.71 Å and all at 3.93 Å)", "energy_meV_per_magnetic_atom": -9.1}, {"order": "spins opposed in half of the Ni1–V pairs at 2.70 Å, all of the V–V pairs at 3.71 Å and all at 3.93 Å (0.4 μB on only 1/3 of the Ni)", "energy_meV_per_magnetic_atom": -4.6}, {"order": "spins opposed in none of the Ni2–V pairs at 2.50 Å, all at 2.55 Å, none of the V–V pairs at 3.71 Å and none at 3.93 Å (0.6 μB on V and 0.2 μB on only 2/3 of the Ni)", "energy_meV_per_magnetic_atom": -3.2}, {"order": "no moments", "energy_meV_per_magnetic_atom": 0}]}, "structure": {"cell": {"a": 8.4, "b": 3.726, "c": 7.858, "beta": 108.24}, "sites": [["V", "4i", 0.326, 0, 0.7646], ["Ni", "2a", 0, 0, 0], ["Ni", "4i", 0.3292, 0, 0.4477], ["Pd", "4i", 0.0087, 0, 0.3347], ["Pd", "4i", 0.3351, 0, 0.1109]], "relaxed_in": "r²SCAN", "starting_structure": "a calculated one from the Alexandria database"}, "ground_state": {"method": "r²SCAN", "program": "dft", "energy_above_hull_meV_per_atom": 72}, "notes_on_the_results": {"notes": ["By their coarse meshes of k-points, the list's energies can be several meV off.", "Spins are opposed in all of the V–V pairs at 3.73 Å and in all at 3.93 Å. The spins form (110) layers 1.2 to 2.2 Å apart, two up and two down. Only some starts reach its moments, and DFT often gives such a metal moments that the real one lacks, so this one's may not be real.", "This is the lowest state found from 15 collinear starts. The list's distances and energies, per V, are from rougher runs with fewer k-points, on the structure relaxed from parallel spins. With the two compared states relaxed and with the full k-points, this state lies 10.5 meV per V below the state without moments. The list leaves out further states, from −2.4 up."]}}